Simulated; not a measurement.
{"formula": "NbGa3", "space_group": "I4/mmm", "property": "electric field gradients and quadrupole couplings", "method": {"name": "r²SCAN", "program": "dft", "known_error": "In our tests on 74 crystals, 83 quadrupole couplings of various elements lay typically 10% from the measured ones, and within 25% four times in five, though small ones can be far off."}, "notes": ["The gradients are for atoms at rest. Vzz is the tensor's principal value of largest size. A coupling is the size of eQVzz/h, for the isotope's tabulated quadrupole moment Q (Stone, IAEA, INDC(NDS)-0833, 2021). A site's number counts its element's sites in the structure's order."], "caution": "Some of these results are doubtful; see the notes after them.", "values": {"sites": {"Nb": {"Vzz_1e21_V_per_m2": -6.41, "asymmetry": 0.0, "isotope": "93Nb", "quadrupole_coupling_size_MHz": 49.6, "highest_NQR_line_MHz": 8.27}, "Ga1": {"Vzz_1e21_V_per_m2": 12.8, "asymmetry": 0.0, "Vzz_axis": "along c", "isotope": "69Ga", "quadrupole_coupling_size_MHz": 53.0, "highest_NQR_line_MHz": 26.5}, "Ga2": {"Vzz_1e21_V_per_m2": -2.59, "asymmetry": 0.0, "Vzz_axis": "along c", "isotope": "69Ga", "quadrupole_coupling_size_MHz": 10.7, "highest_NQR_line_MHz": 5.35}}}, "structure": {"cell": {"a": 3.791, "c": 8.721}, "sites": [["Nb", "2a", 0, 0, 0], ["Ga", "2b", 0, 0, 0.5], ["Ga", "4d", 0, 0.5, 0.25]], "relaxed_in": "r²SCAN", "starting_structure": "a measured one from the Crystallography Open Database"}, "ground_state": {"method": "r²SCAN", "program": "dft", "energy_above_hull_meV_per_atom": 0, "magnetic_order": "none"}, "notes_on_the_results": {"notes": ["By Löwdin's projections, Ga1's p orbital along the axis of Vzz holds 0.49 electrons, and the two across it 0.73 each on average; Ga2's p orbital along the axis of Vzz holds 0.76 electrons, and the two across it 0.69 each on average. These counts move charge from anions to cations, so they compare only between sites with like neighbours, and to about 0.03 electron. They can explain a change of tens of percent in a gradient, but no smaller one.", "At Nb, a coarser mesh of k-points may change the gradient by up to a quarter, or by 0.04 × 10²¹ V/m² where it is small."]}, "run_times": {"this_property": ["r²SCAN single point with electric field gradients (4 atoms, 16,200 k-points): 19 s on 16 vCPUs (AMD EPYC).", "r²SCAN single point with electric field gradients (4 atoms, 6,912 k-points): 27 s on 4 vCPUs (Intel Xeon).", "r²SCAN single point (4 atoms, 3,888 k-points): 16 s on 4 vCPUs (AMD EPYC).", "Together these used 7.9 vCPU-minutes."]}}